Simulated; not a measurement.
{"formula": "CsCu5S3", "space_group": "Pmma", "property": "relaxed structure and formation energy", "method": {"name": "r²SCAN", "program": "dft", "known_error": "On compounds other than oxides and halides in our tests, it missed measured formation enthalpies by 0.06 eV per atom and volumes by 1.6% on average. Its competing phases and elements may have used any of our builds. Put on one zero, their energies agreed within 0.13 meV per atom in nine of ten, but about one magnetic run in fifty ended in another state."}, "notes": ["The hull is built from a list of measured and predicted phases of these elements, in the same method. Most of those were relaxed by a learned potential and then loosely by DFT, which in a few left the potential's cell as it was.", "In our tests the cohesive energies of 22 transition metals missed by 0.4 eV per atom on average, and a compound carries its elements' errors in proportion.", "A label such as Cu1 counts that element's sites, in the structure's order.", "The formation energy is relative to bcc Cs, fcc Cu and orthorhombic S₈.", "r²SCAN puts Cu's and Ag's filled d levels too high, so such a compound's gap is typically 0.6 to 1.1 eV too narrow, and can close."], "caution": "Some of these results are doubtful; see the notes after them.", "values": {"formation_energy_eV_per_atom": -0.479, "energy_above_hull_meV_per_atom": 11, "cohesive_energy_eV_per_atom": 3.7, "band_gap_eV": 0.57, "gap_is_direct": false, "least_direct_gap_eV": 0.58, "density_g_per_cm3": 5.39, "volume_Å3_per_atom": 18.72, "magnetic_order": "none", "dimensions_of_bonding": 3, "is_polar": false, "nearest_neighbours_Å": {"Cu–S": 2.19, "Cs–S": 3.59}, "neighbours": {"Cs": "9 S (1 at 3.59, 4 at 3.64 and 4 at 3.84 Å) and 2 Cu at 3.67 Å", "Cu1": "2 S at 2.19 Å (150° apart) and 6 Cu (4 at 2.63 and 2 at 2.92 Å)", "Cu2": "3 S (1 at 2.31 and 2 at 2.37 Å) and 7 Cu (2 at 2.63, 4 at 2.74 and 1 at 2.88 Å)", "Cu3": "3 S (1 at 2.26 and 2 at 2.36 Å) and 7 Cu at 2.56 to 2.92 Å", "S1": "6 Cu (2 at 2.31 and 4 at 2.36 Å) and 1 Cs at 3.59 Å", "S2": "4 Cu (1 at 2.19, 1 at 2.26 and 2 at 2.37 Å) and 4 Cs (2 at 3.64 and 2 at 3.84 Å)"}, "shortest_distances_of_other_pairs_Å": {"Cs–Cs": 3.88}, "lowest_mixture_of_other_formulas": [{"formula": "CsCu3S2", "space_group": "P-3m1", "share_of_atoms": 0.667, "formation_energy_eV_per_atom": -0.623, "structure_is_from": "the Materials Project"}, {"formula": "Cu3S2", "space_group": "P-42_1m", "share_of_atoms": 0.278, "formation_energy_eV_per_atom": -0.267, "structure_is_by_analogy": true}, {"formula": "Cu", "share_of_atoms": 0.056}], "energy_above_that_mixture_meV_per_atom": 11}, "measured": ["Measured at 300 K: a = 9.636 Å, b = 3.955 Å and c = 8.949 Å (Xia et al., Chemistry of Materials, 2018; COD 4002885). The relaxed volume is 1.2% smaller. In the measured cell, the relaxed fractional coordinates put every atom within 0.15 Å of its measured place.", "Measured: band gap 1.41 eV (UV-vis diffuse reflectance).", "Measured: volume 18.95 Å³/atom (diffraction)."], "structure": {"cell": {"a": 9.584, "b": 3.884, "c": 9.055}, "sites": [["Cs", "2e", 0.25, 0, 0.0566], ["Cu", "2f", 0.25, 0.5, 0.7124], ["Cu", "4i", 0.0807, 0, 0.6344], ["Cu", "4j", 0.1126, 0.5, 0.4241], ["S", "2e", 0.25, 0, 0.4535], ["S", "4j", 0.0294, 0.5, 0.7752]], "relaxed_in": "r²SCAN", "before_relaxation": {"source": "a measured one from the Crystallography Open Database", "space_group": "Pmma", "cell": {"a": 9.636, "b": 3.955, "c": 8.949}, "sites": [["Cs", "2e", 0.25, 0, 0.0563], ["Cu", "2f", 0.25, 0.5, 0.7108], ["Cu", "4i", 0.0755, 0, 0.6501], ["Cu", "4j", 0.1165, 0.5, 0.4198], ["S", "2e", 0.25, 0, 0.4558], ["S", "4j", 0.0273, 0.5, 0.7774]]}}, "notes_on_the_results": {"notes": ["DFT reaches this structure both by itself and after a learned potential has taken the relaxation's first steps. No distortion of lower symmetry was looked for, except any that an order of spins or orbitals brings, so the crystal may be unstable against one.", "With a gap as narrow as this crystal's, r²SCAN can put the wrong valley lowest, as it does in Ge.", "Through its 2 S, Cu1 shares corners with 6 Cu (Cu–S–Cu 70 to 112°). Through its 3 S, Cu2 shares corners with 11 Cu (Cu–S–Cu 70 to 118°). Through its 3 S, Cu3 shares an edge with 1 Cu, and corners with 11 Cu (Cu–S–Cu 72 to 167°). That count leaves out Cs.", "An estimate puts this formula's other structure higher. It rests on a stored DFT result in the DFT code's r²SCAN+rVV10, shifted by a fit to the scale of the DFT code's r²SCAN. Only the shift depends on a structure that a learned potential relaxed. The nearest is in space group P-42_1c, and is estimated to lie about 15 meV per atom higher.", "The relaxed crystal is itself among the listed phases, one from the Materials Project, and the Materials Project or the COD lists a sample in its space group.", "No moments survive from a start with parallel spins.", "The band gap is indirect, from the zone-boundary point k = (0, 0, 0.5) to Γ. The least direct gap lies at Γ. Here k is in the reciprocal axes of the conventional cell."]}, "run_times": {"relaxation_and_ground_state": ["r²SCAN single point, 5 runs (18 atoms): from 30 s (128 k-points) to 42 s (126 k-points) on 4 vCPUs (Intel Xeon), summing to 2.8 min.", "r²SCAN relaxation (18 atoms, 72 k-points, 5 steps): 46 s on 4 vCPUs (Intel Xeon Platinum 8488C).", "r²SCAN relaxation (18 atoms, 36 k-points, 5 steps): 10 s on 16 vCPUs (AMD EPYC).", "r²SCAN single point with band energies, 3 runs (18 atoms, 72 k-points): from 17 s (bands at 22 k-points) to 56 s (bands at 103 k-points) on 4 vCPUs, summing to 94 s.", "Together these used 23 vCPU-minutes."]}}